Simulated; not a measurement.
{"formula": "MnGeAs2", "space_group": "I-42d", "property": "each d shell's own U and V, and the gap and moments with them", "method": {"name": "linear response for U and V, starting from the crystal as relaxed in r²SCAN", "program": "dft", "settings": {"element": "Mn"}, "run_in": "PBEsol+U+V", "as_run": ["The DFT code calculated U and V by linear response in PBEsol, in the ground state's magnetic order and with no atom moved, and repeated that until they were self-consistent."], "by_quantity": ["band gap, spin moment of Mn: PBEsol with its own U and V"], "in_general": "U, the repulsion within a d shell, and V, that with the ligands' p shells, come from their occupations' response to shifted levels, self-consistently in PBEsol, on the ground state's structure and magnetic order. A U belongs to its functional and orbitals, here the 2+ ions'. Gaps missed measured ones by 0.7 eV on average. A 3d oxide's valence top can be falsely O p, as in LiCoO₂. The DFT code calculates the states, their responses and each U and V. Our own scripts take means, gaps and orbitals' shares from its outputs, and the middle of any V that it gives only as a range.", "caveats": ["U and V are calculated, but the orbitals on which they act were chosen here partly for giving gaps nearer to some measured ones, perhaps including this crystal's."]}, "notes": ["The DFT code calculated U and V by linear response in PBEsol, in the ground state's magnetic order and with no atom moved, and repeated that until they were self-consistent."], "values": {"mean_U_by_linear_response_in_eV": 5.97, "mean_V_to_the_ligands_by_linear_response_in_eV": 0.44, "band_gap_by_PBEsol+U+V_in_eV": 1.05, "largest_moment_of_an_atom_by_PBEsol+U+V_in_μB": 4.35, "d_share_of_the_valence-band_top_by_PBEsol+U+V_in_%": 14}, "structure": {"cell": {"a": 5.823, "c": 11.066}, "sites": [["Mn", "4a", 0, 0, 0], ["Ge", "4b", 0, 0, 0.5], ["As", "8d", 0.2619, 0.25, 0.125]], "relaxed_in": "r²SCAN", "starting_structure": "a calculated one from the Alexandria database"}, "notes_on_the_results": {"notes": ["U: Mn 5.97 eV. V: Mn–As 0.44 eV at 2.52 Å.", "Raising the d levels of one Mn atom drives electrons out of its shell at 0.0977 per eV with the potential held, and at 0.0629 once the other electrons have responded. U is roughly the difference of those two rates' reciprocals.", "Occupations of the natural d orbitals, out of 1: Mn, 5.18 electrons, majority 0.98 × 5 and minority 0.10, 0.07 × 2, 0.01 × 2.", "Band gap: U and V give 1.05 eV, the same U alone gives 1.00 eV, and plain PBEsol gives 0.62 eV.", "Moments within atomic spheres, with U and V, with the same U alone and with neither, in turn: Mn 4.35, 4.37 and 3.79 μB.", "Within 0.3 eV of the k-mesh's band edges, the valence band is 77% As p and 14% Mn d, and the conduction band 43% As p, 7% Mn d and 50% other orbitals. Here d is counted on the 2+ ions' orbitals, and the other orbitals are all the rest, such as s bands and the other cations' empty shells."]}, "run_times": {"this_calculation": ["PBEsol+U+V self-consistent Hubbard parameters by DFPT with ground states and bands (8 atoms, 2×2×2 k-mesh, 4-point q-mesh, spin-polarised): 3.0 min on 16 vCPUs (Intel Xeon)."]}}